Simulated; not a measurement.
{"formula": "DyAuPb", "space_group": "F-43m", "property": "orbital make-up of the electronic states", "method": {"name": "r²SCAN, with Löwdin's projections of the states", "program": "our DFT code", "known_error": "In our tests on 61 crystals, our DFT code and VASP agreed within 0.05 eV on a centre and 1 point on a share nine times in ten, but another choice of orbitals often changes a share by 10 to 60% of itself, and typically moves a centre by 0.1 eV, or by 0.3 for an early metal's d and 0.7 for a metal's p."}, "notes": ["Our DFT code projects the states on free atoms' orbitals, made orthogonal by Löwdin's method, and our own script averages over energy, so counts and shares are approximate.", "A shell's centre is the mean energy of the middle 80% of its filled states, over all its element's atoms, and its marks are the means around their 10% and 90% points. Its count includes its share of the bonds, so a formally empty shell has one too.", "Energies are from the Fermi level, and states are counted down to −12 eV, or −17 for Dy 5d, Pb 6s and Pb 6p. A shell may have gaps between its marks, so its centre is a mean and needn't be a level. Weight in a distant band can pull a mark far out, and the centre too.", "Densities of states are of both spins, and are converged to about 5%, except beside narrow peaks and in dips. Those at the Fermi level are averaged over about 0.1 eV, so beside a steep edge they take in its tail.", "The rest of the states lies in shells that aren't named, such as most elements' outer s, or in no orbital, as between the atoms. Most metals' empty p shells aren't projected on, so their neighbours' counts and shares take in part of that weight.", "The d shell of Dy is wide enough to take in part of the neighbours' states, so its weight in the filled states and at the Fermi level can be too high.", "These states are calculated without spin–orbit coupling, which would split Au 5d and Pb 6p.", "The remaining notes are on the crystal's structure and ground state.", "Dy is calculated as trivalent, with its 4f electrons held in the core, so their moment and levels are left out. Its PAW file is pslibrary's, regenerated with an added f projector that was set by agreement with VASP.", "The ground state's values with spin–orbit coupling are our DFT code's without it, plus the changes that VASP finds in r²SCAN, since our DFT code can't add it with our PAW files that hold 4f electrons in the core."], "caution": "The crystal's structure or ground state is in some doubt; see the notes after the results.", "values": {"filled_shells": {"Dy 5d": {"electrons_per_atom": 2.1, "centre_eV": -2.86, "lower_mark_eV": -7.3, "upper_mark_eV": -0.8}, "Au 5d": {"electrons_per_atom": 9.5, "centre_eV": -5.54, "lower_mark_eV": -6.0, "upper_mark_eV": -4.9}, "Pb 6s": {"electrons_per_atom": 1.6, "centre_eV": -9.16, "lower_mark_eV": -10.2, "upper_mark_eV": -4.2}, "Pb 6p": {"electrons_per_atom": 3.1, "centre_eV": -2.68, "lower_mark_eV": -5.9, "upper_mark_eV": -1.1}}, "states_at_the_fermi_level_per_eV_per_atom": 0.031, "mean_states_per_eV_per_atom_in_ranges_from_the_fermi_level": {"−1.5 to 0 eV": 0.5, "−0.3 to 0 eV": 0.058, "0 to 0.3 eV": 0.06, "0 to 1.5 eV": 0.36}, "shares_at_the_fermi_level_percent": {"Dy 5d": 70, "Pb 6p": 19, "Au 5d": 4, "the rest": 7}, "states_at_the_fermi_level_per_eV_per_atom_of_its_element": {"Dy 5d": 0.065, "Au 5d": 0.003, "Pb 6s": 0.0, "Pb 6p": 0.018}}, "structure": {"cell": {"a": 6.775}, "sites": [["Dy", "4a", 0, 0, 0], ["Au", "4c", 0.25, 0.25, 0.25], ["Pb", "4b", 0.5, 0.5, 0.5]], "relaxed_in": "r²SCAN", "starting_structure": "a measured one from the Crystallography Open Database"}, "ground_state": {"method": "r²SCAN", "program": "our DFT code", "energy_above_hull_meV_per_atom": 0, "magnetic_order_without_4f_moments": "none"}, "notes_on_the_results": {"notes": ["Within 1.5 eV of the Fermi level the density of states, per eV and atom and averaged over about 0.1 eV, is highest (1.48) at −1.35 eV. It stays above half of that from −1.58 to −1.12 eV, which reaches beyond those 1.5 eV. Within 1.5 eV of the Fermi level it is lowest (0.023) at +0.05 eV.", "The remaining notes are on the crystal's structure and ground state.", "The ground state's bands, in r²SCAN, touch or overlap only slightly, and that functional can close a real gap."]}, "run_times": {"this_property": ["Our DFT code, r²SCAN single point with density of states (3 atoms, 9×9×9 k-mesh, 17×17×17 k-mesh for the density of states): 13 s on 4 vCPUs (AMD EPYC)."]}}